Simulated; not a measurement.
{"formula": "LaNiPd2Ga4", "space_group": "R-3m", "property": "plasma frequency and Fermi velocity", "method": {"name": "r²SCAN", "program": "The DFT code and BoltzTraP2 26.3.1", "known_error": "In our tests on 28 metals, its plasma frequencies missed the measured ones by 13% in the median and were mostly too high, most of all in the magnets Fe and FeSn, at 1.7 and 2.6 times the measured."}, "notes": ["BoltzTraP2 interpolated the bands from 438 irreducible k-points. The sums over the Fermi surface are at 300 K, without spin–orbit coupling. The plasma frequency is Drude's, unscreened. All electrons are taken to have one mean free path λ, which isn't calculated. Correlations that make electrons heavier are left out."], "structure": {"cell": {"a": 4.233, "c": 26.897}, "sites": [["La", "3a", 0, 0, 0], ["Ni", "3b", 0, 0, 0.5], ["Pd", "6c", 0, 0, 0.2332], ["Ga", "6c", 0, 0, 0.1359], ["Ga", "6c", 0, 0, 0.4066]], "relaxed_in": "r²SCAN", "starting_structure": "a calculated one from the Alexandria database"}, "values": {"plasma_frequency_eV": 4.86, "rms_fermi_velocity_1e5_m_per_s": 5.78, "resistivity_times_mean_free_path_1e-16_ohm_m2": 13.0, "lowest_plasma_frequency_eV": 2.88, "highest_plasma_frequency_eV": 5.59, "resistivity_times_mean_free_path_along_best_axis_1e-16_ohm_m2": 10.1, "resistivity_times_mean_free_path_along_worst_axis_1e-16_ohm_m2": 32.0}, "ground_state": {"method": "r²SCAN", "program": "dft", "energy_above_hull_meV_per_atom": 94, "magnetic_order": "none"}, "notes_on_the_results": {"notes": ["The plasma frequency is 5.59 eV in the ab plane and 2.88 along c, with a root mean square of 4.86. On their own k-mesh, these sums have 0.47 states per eV and atom at the Fermi level.", "The resistivity times λ is 10.1 × 10⁻¹⁶ Ω m² in the ab plane and 32.0 along c, with a harmonic mean of 13.0."]}, "run_times": {"this_property": ["r²SCAN single point with band energies (8 atoms, 392 k-points, bands at 66 k-points): 25 s on 4 vCPUs (Intel Xeon).", "r²SCAN single point with band energies, 4 runs (8 atoms, 392 k-points): from 8 s (bands at 438 k-points) to 13 s (bands at 320 k-points) on 16 vCPUs, summing to 39 s.", "BoltzTraP2, band interpolation and Boltzmann transport, 3 runs (8 atoms, 6 bands): from 6 s (66 irreducible k-points) to 9 s (438 irreducible k-points) on 4 vCPUs (AMD EPYC), summing to 22 s.", "Together these used 14 vCPU-minutes."]}}